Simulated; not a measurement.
{"formula": "K2NaBP2", "space_group": "C2/m", "property": "effective masses", "method": {"name": "r²SCAN+rVV10 without spin–orbit coupling or phonons, as the bare bands' conductivity masses, averaged over each edge's carriers at 300 K", "program": "The DFT code and BoltzTraP2 26.3.1", "known_error": "In our tests against HSE06 with spin–orbit coupling, r²SCAN's mean masses were 8% off for the electrons of 12 semiconductors and 13% off for the holes of nine, which were mostly too light."}, "notes": ["A carrier's mass is the harmonic mean over directions.", "The distance to the next band is the least at one k-point, among the states within 0.1 eV of the edge.", "Coordinates of k are in the reciprocal axes of the conventional cell.", "The remaining notes are on the crystal's structure and ground state.", "The gap in r²SCAN+rVV10 is typically 20 to 30% too narrow, by our tests."], "structure": {"cell": {"a": 12.406, "b": 4.959, "c": 12.019, "beta": 120.44}, "sites": [["K", "4i", 0.3234, 0, 0.4086], ["K", "4i", 0.4844, 0, 0.8227], ["Na", "4i", 0.2022, 0, 0.8669], ["B", "2a", 0, 0, 0], ["B", "2c", 0, 0, 0.5], ["P", "4i", 0.0323, 0, 0.3722], ["P", "4i", 0.1654, 0, 0.0896]], "relaxed_in": "r²SCAN+rVV10", "starting_structure": "a measured one from the Crystallography Open Database"}, "values": {"electron_mass_mₑ": 1.5, "electron_masses_by_direction_mₑ": {"at 10° from a": 0.8, "along b": 1.8, "at 10° from the normal to the ab plane": 4.3}, "electron_density_of_states_mass_mₑ": 2.7, "effective_density_of_conduction_states_at_300_K_per_cm3": 1.1e+20, "conduction_bottom_at": "zone-boundary point k = (0.5, 0.5, −0.5)", "distance_to_the_next_conduction_band_eV": 0.21, "hole_mass_mₑ": 1.8, "hole_masses_by_direction_mₑ": {"along b": 0.76, "at 12° from the normal to the bc plane": 4.3, "at 12° from c": 12}, "hole_density_of_states_mass_mₑ": 2.5, "effective_density_of_valence_states_at_300_K_per_cm3": 9.9e+19, "valence_top_at": "zone-boundary point k = (1, 0, 0)", "distance_to_the_next_valence_band_eV": 0.1}, "ground_state": {"method": "r²SCAN+rVV10", "program": "dft", "energy_above_hull_meV_per_atom": 0, "magnetic_order": "none"}, "run_times": {"this_property": ["r²SCAN+rVV10 single point with band energies, 5 runs (12 atoms, 30 k-points): from 7 s (bands at 51 k-points) to 22 s (bands at 320 k-points) on 16 vCPUs (AMD EPYC), summing to 79 s.", "BoltzTraP2, band interpolation and Boltzmann transport (12 atoms, 6 bands, 562 irreducible k-points): 8 s on 4 vCPUs (Intel Xeon).", "Together these used 22 vCPU-minutes."]}}